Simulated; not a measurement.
{"formula": "ZnO", "crystal": "ZnO", "space_group": "P6_3mc", "property": "how much a point defect lowers the lattice thermal conductivity", "of": {"defect": "K on Zn's site", "site": "2b (0.3333, 0.6667, -0.0003)", "charge": -1, "unpaired_electrons": 0, "guest's_distance_from_that_site_in_r²SCAN_Å": 0.11, "masses_amu": {"K": 39.1, "Zn": 65.4}, "1e20_per_cm3_as_percent_of_the_atoms": 0.12}, "series": ["Defects on Zn's site in ZnO, at a charge of −1, as scatterers of heat", "K on Zn's site in ZnO, at each charge, as a scatterer of heat", "K on Zn's site in different crystals, at a charge of −1, as a scatterer of heat"], "method": {"programs": "VASP 6.6.1 for the forces, phono3py 4.13 for three-phonon scattering and the Boltzmann equation, FourPhonon 1.3 for four-phonon scattering, and our own scripts for the sum over the three lowest branches, isotope scattering (by Tamura's formula), relaxations, force constants and T-matrix", "steps": ["The defect's spin and starting structure were taken from a separate search of ours in VASP, among several structures. By that search's energies in r²SCAN, set against HSE06's band edges, this is its stable charge for Fermi levels from 0.58 to 2.54 eV above the valence-band top, in a gap of 2.54 eV.", "It was relaxed in r²SCAN in supercells of 72 and 192 sites, and from r²SCAN's structure in HSE06 and in PBEsol in 72, each at that method's own lattice constants, in a uniform background charge. Since one k-point can distort a defect in the small supercell, r²SCAN relaxed it there with 3 symmetric ones, and the force that one alone then leaves was taken out of the other two methods' relaxations. Its distances and stretching constants are given for the large supercell in r²SCAN, and for the small one in the other two.", "In each of those, force constants were calculated for the guest and its first neighbours, and for any far-moved or spin-bearing atoms and their neighbours, by moves of ±0.02 Å, with symmetry used for equivalent atoms. In r²SCAN's small supercell that was done for the nearest 18 atoms, out to about the second neighbours, and every method takes the outer ones' part from there. HSE06 and PBEsol take the change from the small supercell to the large one from r²SCAN. Further out, to about 9 Å, the change in the force constants comes from the defect's strain and the pure crystal's third-order constants.", "Each phonon's rate of scattering is the T-matrix's, which holds to all orders for one defect in an endless crystal (after Mingo and others, 2010). It's averaged over the defect's orientations, multiplied by the concentration, and added to the phonon's other rates. A rate that is given for a frequency is a weighted mean over the phonons within about 12% of it, each scaled to it as the fourth power (or within about 20% and as the square, for the pure crystal's). So near a sharp resonance it can be far from the rate at that very frequency. Mass and bonds interfere, so their separate parts don't add up to the whole. A resonance here is a frequency at which one scattering channel's phase shift rises through an odd multiple of π/2, where that channel scatters as strongly as it can. It may be sharp or very broad, and is counted only if the shift goes on by at least 0.1π before it falls back. The shifts are found with the crystal's spectrum smoothed over about 0.2% of its highest frequency, so a resonance that needs a sharper feature of that spectrum, such as a flat band's edge, isn't counted. In 200 tests on coarser grids of frequencies and wavevectors, 96% gave the same result within 3%. In the others the lowest resonance moved by up to 60%, or was found on only one grid.", "The pure crystal was relaxed in each method, at 0 K and with no thermal expansion. HSE06's was relaxed in r²SCAN with the hybrid's change in the forces and stress added, as found in a supercell of 72 atoms.", "Its harmonic force constants come from moving each atom by ±0.02 Å, in r²SCAN in a supercell of 192 atoms. HSE06's and PBEsol's are those, plus the method's own difference from r²SCAN in 72 atoms. Each supercell has one k-point, away from Γ, and a cutoff of 420 eV. The dipoles' long-range part has VASP's Born charges in PBEsol, and the electronic permittivity in r²SCAN from our DFT code. It's multiplied by 1.09 in HSE06 and 0.88 in PBEsol, as fitted to their distant force constants.", "Its third- and fourth-order constants were fitted to the forces in small, randomly shaken supercells, in r²SCAN and in PBEsol. HSE06 has no fit of its own. It takes r²SCAN's, with the third order multiplied by 0.94, the ratio of the two methods' cubic forces in one shaken supercell.", "The conductivity is the lattice's alone, with three-phonon, four-phonon and natural isotope scattering, and is a mean over directions unless one is named. Relaxation times were summed over a mesh of 10,625 wavevectors, except in the three lowest branches, which our own script summed over 6,000 distinct ones that crowd towards Γ. There the three- and four-phonon rates are interpolated, with the three-phonon ones near Γ calculated on meshes two and four times as fine. For longer waves than were calculated, both are taken to fall as the square of the frequency. What the full solution of the Boltzmann equation adds to the relaxation times' result was taken from a mesh of 2,025 wavevectors, and the tunnelling between branches was added."], "known_error": "This method missed our pass mark against measurements at 300 K. For 11 impurities that give few free carriers, r²SCAN's added thermal resistivity is typically off by a factor of 1.6, either way, where the mark was 1.5. The worst three are off by 2.5 to 3, and the conductivity itself typically by 22%. Of 21 pairs of their samples that differ clearly, 15 are in the right order. A twelfth impurity gave no result. No oxide is in that check. It's much worse for dopants that give free carriers. For five in Si, 3C-SiC and GaN, the measured added resistivity is typically four times r²SCAN's, and can be far more, probably because the carriers' own scattering is left out. So these values aren't those of a crystal with that many free carriers. The change in the force constants is cut off beyond the nearest atoms, in every method alike. Against r²SCAN's own forces for a frozen sound wave, on ten dopants, that put the bonds' part of the scattering off by about 10% in the middle of the acoustic band, and by a typical factor of 1.5 (2.7 at worst) at the lowest frequencies tested, either way. Against published calculations of 12 defects, r²SCAN's added resistivity is within 40% for nine. For three shallow dopants it's about two to four times smaller than theirs, which we haven't explained."}, "results": {"r²SCAN": {"mean_conductivity_at_300_K_without_free_carriers_W_per_m_K": {"pure": 45.6, "1e17 per cm³": 45.5, "1e18 per cm³": 45.1, "1e19 per cm³": 41.5, "1e20 per cm³": 28.1, "1e21 per cm³": 11.3}, "defects_per_cm3_that_lower_it_by": {"a tenth": 1.1e+19, "half": 1.9e+20}, "with_1e20_defects_per_cm3": {"fall_at_300_K_percent": 38, "added_thermal_resistivity_at_300_K_m_K_per_kW": 14, "conductivity_at_300_K_with_part_of_the_scattering_W_per_m_K": {"the change of mass alone": 43.5, "the change of the bonds alone": 26.4}, "other_conductivities_W_per_m_K": {"across c, at 300 K": {"pure": 44.1, "with_defects": 27.1}, "along c, at 300 K": {"pure": 48.6, "with_defects": 30.0}, "at 200 K": {"pure": 77.9, "with_defects": 39.6}, "at 400 K": {"pure": 31.5, "with_defects": 21.7}, "at 600 K": {"pure": 18.9, "with_defects": 14.6}, "with boundaries that limit free paths to 20 nm, at 300 K": {"pure": 11.0, "with_defects": 9.08}, "with boundaries that limit free paths to 100 nm, at 300 K": {"pure": 22.2, "with_defects": 15.6}, "with boundaries that limit free paths to 1000 nm, at 300 K": {"pure": 36.3, "with_defects": 22.4}}, "below_which_half_of_the_heat_is_carried_by_relaxation_times_at_300_K": {"frequency_THz": {"pure": 2.4}, "free_path_nm": {"pure": 98}}, "mean_scattering_rates_of_phonons_at_300_K_per_ns": {"1.5 THz": {"by_the_defects": 11, "by_their_mass_alone": 0.14, "by_their_bonds_alone": 24}, "2 THz": {"by_the_defects": 93, "by_their_mass_alone": 0.46, "by_their_bonds_alone": 140, "in_the_pure_crystal": 22}, "3 THz": {"by_the_defects": 55, "by_their_mass_alone": 5.2, "in_the_pure_crystal": 72}, "4 THz": {"by_the_defects": 44, "by_their_mass_alone": 13, "by_their_bonds_alone": 49, "in_the_pure_crystal": 120}}}, "lowest_resonance": {"frequency_THz": 2.0}, "the_guest's_neighbours": [{"to": "3 O", "distance_Å": 2.41, "stretching_constant_eV_per_Å2": 4.3}, {"to": "1 O", "distance_Å": 2.46, "stretching_constant_eV_per_Å2": 3.6}], "Zn's_neighbours_in_the_pure_crystal": [{"to": "3 O", "distance_Å": 1.97, "stretching_constant_eV_per_Å2": 6.0}, {"to": "1 O", "distance_Å": 1.98, "stretching_constant_eV_per_Å2": 5.6}], "principal_stiffnesses_against_moving_that_atom_alone_eV_per_Å2": {"K": [7.2, 7.3, 7.3], "Zn in the pure crystal": [10.8, 11.5, 11.5]}}, "HSE06": {"mean_conductivity_at_300_K_without_free_carriers_W_per_m_K": {"pure": 51.5, "1e17 per cm³": 51.5, "1e18 per cm³": 51.0, "1e19 per cm³": 47.0, "1e20 per cm³": 32.4, "1e21 per cm³": 13.5}, "defects_per_cm3_that_lower_it_by": {"a tenth": 1.2e+19, "half": 2.1e+20}, "with_1e20_defects_per_cm3": {"fall_at_300_K_percent": 37, "added_thermal_resistivity_at_300_K_m_K_per_kW": 11, "conductivity_at_300_K_with_part_of_the_scattering_W_per_m_K": {"the change of mass alone": 49.3, "the change of the bonds alone": 30.1}, "other_conductivities_W_per_m_K": {"across c, at 300 K": {"pure": 50.4, "with_defects": 31.9}, "along c, at 300 K": {"pure": 53.7, "with_defects": 33.3}, "at 200 K": {"pure": 88.8, "with_defects": 46.7}, "at 400 K": {"pure": 35.4, "with_defects": 24.7}, "at 600 K": {"pure": 21.1, "with_defects": 16.5}, "with boundaries that limit free paths to 20 nm, at 300 K": {"pure": 11.0, "with_defects": 9.2}, "with boundaries that limit free paths to 100 nm, at 300 K": {"pure": 22.6, "with_defects": 16.2}, "with boundaries that limit free paths to 1000 nm, at 300 K": {"pure": 39.1, "with_defects": 24.5}}, "below_which_half_of_the_heat_is_carried_by_relaxation_times_at_300_K": {"frequency_THz": {"pure": 2.3}, "free_path_nm": {"pure": 140}}, "mean_scattering_rates_of_phonons_at_300_K_per_ns": {"1.5 THz": {"by_their_mass_alone": 0.12, "in_the_pure_crystal": 11}, "2 THz": {"by_their_mass_alone": 0.4, "in_the_pure_crystal": 18}, "3 THz": {"by_their_mass_alone": 3.7, "in_the_pure_crystal": 66}, "4 THz": {"by_their_mass_alone": 12, "in_the_pure_crystal": 130}}}, "lowest_resonance": {"frequency_THz": 2.0}, "the_guest's_neighbours": [{"to": "3 O", "distance_Å": 2.38, "stretching_constant_eV_per_Å2": 4.6}, {"to": "1 O", "distance_Å": 2.44, "stretching_constant_eV_per_Å2": 3.7}], "Zn's_neighbours_in_the_pure_crystal": [{"to": "3 O", "distance_Å": 1.98, "stretching_constant_eV_per_Å2": 5.6}, {"to": "1 O", "distance_Å": 1.99, "stretching_constant_eV_per_Å2": 5.2}], "principal_stiffnesses_against_moving_that_atom_alone_eV_per_Å2": {"K": [6.9, 7.3, 7.3], "Zn in the pure crystal": [10.6, 11.4, 11.4]}}, "PBEsol": {"mean_conductivity_at_300_K_without_free_carriers_W_per_m_K": {"pure": 44.0, "1e17 per cm³": 43.9, "1e18 per cm³": 43.5, "1e19 per cm³": 40.1, "1e20 per cm³": 27.6, "1e21 per cm³": 11.5}, "defects_per_cm3_that_lower_it_by": {"a tenth": 1.2e+19, "half": 2.1e+20}, "with_1e20_defects_per_cm3": {"fall_at_300_K_percent": 37, "added_thermal_resistivity_at_300_K_m_K_per_kW": 14, "conductivity_at_300_K_with_part_of_the_scattering_W_per_m_K": {"the change of mass alone": 41.9, "the change of the bonds alone": 25.9}, "other_conductivities_W_per_m_K": {"across c, at 300 K": {"pure": 42.8, "with_defects": 26.9}, "along c, at 300 K": {"pure": 46.3, "with_defects": 29.0}, "at 200 K": {"pure": 75.2, "with_defects": 39.2}, "at 400 K": {"pure": 30.4, "with_defects": 21.1}, "at 600 K": {"pure": 17.9, "with_defects": 14.1}, "with boundaries that limit free paths to 20 nm, at 300 K": {"pure": 10.4, "with_defects": 8.61}, "with boundaries that limit free paths to 100 nm, at 300 K": {"pure": 20.8, "with_defects": 14.9}, "with boundaries that limit free paths to 1000 nm, at 300 K": {"pure": 34.5, "with_defects": 21.7}}, "below_which_half_of_the_heat_is_carried_by_relaxation_times_at_300_K": {"frequency_THz": {"pure": 2.2}, "free_path_nm": {"pure": 110}}, "mean_scattering_rates_of_phonons_at_300_K_per_ns": {"1.5 THz": {"by_the_defects": 13, "by_their_mass_alone": 0.15, "by_their_bonds_alone": 43, "in_the_pure_crystal": 13}, "2 THz": {"by_their_mass_alone": 0.5, "in_the_pure_crystal": 22}, "3 THz": {"by_the_defects": 50, "by_their_mass_alone": 5.8, "by_their_bonds_alone": 52, "in_the_pure_crystal": 77}, "4 THz": {"by_the_defects": 38, "in_the_pure_crystal": 120}}}, "lowest_resonance": {"frequency_THz": 1.8}, "the_guest's_neighbours": [{"to": "3 O", "distance_Å": 2.38, "stretching_constant_eV_per_Å2": 4.4}, {"to": "1 O", "distance_Å": 2.44, "stretching_constant_eV_per_Å2": 3.5}], "Zn's_neighbours_in_the_pure_crystal": [{"to": "4 O", "distance_Å": 1.97, "stretching_constant_eV_per_Å2": 5.6}], "principal_stiffnesses_against_moving_that_atom_alone_eV_per_Å2": {"K": [6.8, 7.0, 7.0], "Zn in the pure crystal": [10.4, 10.9, 10.9]}}}, "structure": {"host": {"cell_in_Å": {"r²SCAN": {"a": 3.241, "c": 5.22}, "HSE06": {"a": 3.255, "c": 5.244}, "PBEsol": {"a": 3.236, "c": 5.225}}, "sites_in_r²SCAN": [["Zn", "2b", 0.3333, 0.6667, -0.0003], ["O", "2b", 0.3333, 0.6667, 0.3793]], "starting_structure": "a measured one from the Crystallography Open Database"}, "the_guest's_place_in_r²SCAN_as_fractions_of_the_cell": [0.334, 0.667, 0.021], "nearby_atoms_in_r²SCAN_in_Å_from_the_guest_with_x_along_a_and_y_in_the_plane_of_a_and_b": [["K", 0.0, 0.0, 0.0], ["O", 1.94, -1.12, -0.89], ["O", 0.0, 2.24, -0.89], ["O", -1.94, -1.12, -0.89], ["O", 0.0, 0.0, 2.46], ["Zn", 1.66, -0.96, 2.59], ["Zn", 0.0, 1.92, 2.59], ["Zn", -1.67, -0.96, 2.59], ["Zn", -1.63, 2.86, -0.12], ["Zn", 1.66, -2.84, -0.12], ["Zn", 3.29, -0.01, -0.12], ["Zn", 1.63, 2.86, -0.12], ["Zn", -3.29, -0.01, -0.12], ["Zn", -1.66, -2.84, -0.12], ["O", 0.0, 0.0, -3.35], ["Zn", 1.65, -0.95, -2.77], ["Zn", 0.0, 1.9, -2.77], ["Zn", -1.65, -0.95, -2.77]]}, "notes": {"on all the methods": ["These values are for this defect alone, spread at random, with no clusters or precipitates. The higher concentrations may be far more than the crystal can dissolve.", "A charged defect comes with free carriers or with other defects that balance its charge, and their own scattering is left out, as is any heat that carriers conduct. For a shallow dopant, the free carriers can scatter more than the dopant does.", "The charge's pull on the ions is included only within the supercell. In 16 tests in r²SCAN, carrying it on to 11 Å by Coulomb's law typically raised the added resistivity by about 10% (from −4 to +21%), so it's probably a little low here, unless other charges screen that pull. The rates at the lowest frequencies typically rose by half, and at most nearly threefold, while some others fell. In 56 more tests it moved the lowest resonance by over 10% in about a tenth, and at most by a factor of two.", "Spin–orbit coupling is left out.", "In r²SCAN, the added resistivity at 1e20 per cm³ changes by 4% without the finest mesh of wavevectors, by relaxation times, and by 0.13% if the second neighbours' own force constants come from the strain alone.", "The pure crystal's own force constants and scattering rates were calculated once beforehand, in 715 core-hours, which the runs below leave out.", "VASP prints its BRMIX warning once in a charged cell's first, rough run, since that starts from neutral atoms' density. That one is harmless."]}, "run_times": ["r²SCAN relaxation in VASP, 4 runs (72 to 192 atoms): 1,162 to 3,315 s each on 32 vCPUs (AMD EPYC, Intel Xeon).", "r²SCAN relaxation in VASP (72 atoms): 255 s on 16 vCPUs (Intel Xeon).", "r²SCAN force constants in VASP, 2 runs (72 atoms): 2,592 to 3,129 s each on 16 vCPUs (AMD EPYC, Intel Xeon).", "the change in the force constants, and the supercell's stability, 8 runs: 1 to 2 s each on 4 vCPUs (AMD EPYC, Intel Xeon).", "r²SCAN force constants in VASP, 6 runs (192 atoms): 2,367 to 5,954 s each on 32 vCPUs (AMD EPYC, Intel Xeon).", "the T-matrix, and the Boltzmann equation in phono3py, 3 runs: 219 to 280 s each on 16 vCPUs (AMD EPYC, Intel Xeon).", "the scattering's phase shifts, for any resonances, 3 runs: 53 to 68 s each on 16 vCPUs (AMD EPYC).", "HSE06 relaxation in VASP (72 atoms): 1,235 s on 32 vCPUs (AMD EPYC).", "HSE06 force constants in VASP, 6 runs (72 atoms): 1,344 to 2,143 s each on 32 vCPUs (AMD EPYC, Intel Xeon).", "PBEsol relaxation in VASP (72 atoms): 266 s on 16 vCPUs (Intel Xeon).", "PBEsol force constants in VASP (72 atoms): 1,326 s on 16 vCPUs (Intel Xeon)."]}